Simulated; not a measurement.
{"formula": "YFe2Al2B", "space_group": "P4/mmm", "property": "Bader charges", "method": {"name": "r²SCAN, with Bader's analysis of the density", "program": "our DFT code", "known_error": "In our tests on over 100 crystals, our DFT code's and VASP's mean charges of an element differed by 0.01 e in the median, and by about 0.3 e at most, in perchlorates, where our DFT code's match a calculation with all the electrons."}, "notes": ["A Bader charge is not an oxidation state: in a salt it's usually smaller, and in an alloy it also counts how the atoms share the space.", "Our own script averages the atoms' charges, and gives any maximum of the density on a bond between two like atoms of a non-metal or metalloid to those atoms.", "Electrons between the atoms, as in an electride, count as an atom's unless the density has a maximum there.", "The remaining notes are on the crystal's structure and ground state.", "r²SCAN puts the magnetic metals Cr, Fe and Co too low in energy beside many of their compounds, so one that has been made can seem unstable, most of all where that element is among its competing phases.", "r²SCAN can give a metal moments that are too large, or that the real one lacks, and can choose the wrong order."], "caution": "The crystal's structure or ground state is in some doubt; see the notes after the results.", "values": {"mean_charges_e": {"Y": 1.61, "Fe": -1.03, "Al": 0.65, "B": -0.84}, "mean_basin_volumes_Å3": {"Y": 15.6, "Fe": 17.1, "Al": 13.6, "B": 11.0}}, "structure": {"cell": {"a": 4.001, "c": 5.499}, "sites": [["Y", "1a", 0, 0, 0], ["Fe", "2e", 0, 0.5, 0.5], ["Al", "2h", 0.5, 0.5, 0.2397], ["B", "1b", 0, 0, 0.5]], "relaxed_in": "r²SCAN", "starting_structure": "a calculated one, made by putting other elements into a structure from the Materials Project or the Crystallography Open Database and relaxing it with the learned potential PET-OMat"}, "ground_state": {"method": "r²SCAN", "program": "our DFT code", "energy_above_hull_meV_per_atom": 79, "magnetic_order": "antiferromagnetic"}, "notes_on_the_results": {"notes": ["The remaining notes are on the crystal's structure and ground state.", "In its magnetic order, a distortion strains the crystal by up to 1.0%, which is averaged out in the structure that is given."]}, "run_times": {"this_property": ["Our DFT code, r²SCAN single point with Bader charges (12 atoms, 504 k-points, spin-polarised): 38 s on 16 vCPUs (AMD EPYC)."]}}